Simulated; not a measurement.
{"formula": "CsAg5Te3", "space_group": "P4_2/mnm", "property": "point defect", "of": {"defect": "Cd on Ag's site", "site": ["Ag", "4g", 0.1802, 0.8198, 0]}, "method": {"name": "HSE06 supercell at one k-point, with the atoms held where r²SCAN+rVV10 left them after a search in PBEsol, and corrected for its size", "program": "VASP 6.6.1, with our DFT code for the band gap and the permittivities, and pydefect 0.10.1 for the correction"}, "notes": ["Only the nearest neighbours are listed, so longer bonds may be left out.", "A shallow level's depth isn't the hybrid's own, since the model takes its mass and permittivity from the study in r²SCAN.", "The remaining notes are on the crystal's structure and ground state.", "The ground state's band edges weren't searched for again with spin–orbit coupling, so its gap with that may be too wide. The ground state's two gaps alone don't show whether spin–orbit coupling has inverted the bands.", "r²SCAN+rVV10 puts Cu's and Ag's filled d levels too high, so such a compound's gap is typically 0.6 to 1.1 eV too narrow, and can close."], "caution": "Some of these results are doubtful; see the notes after them.", "structure": {"cell": {"a": 14.619, "c": 4.547}, "sites": [["Cs", "4f", 0.1114, 0.1114, 0], ["Ag", "4g", 0.1802, 0.8198, 0], ["Ag", "8i", 0.0143, 0.3977, 0], ["Ag", "8i", 0.211, 0.415, 0], ["Te", "4f", 0.3998, 0.3998, 0], ["Te", "8i", 0.1765, 0.6146, 0]], "relaxed_in": "r²SCAN+rVV10", "starting_structure": "a measured one from the Crystallography Open Database"}, "values": {"host_band_gap_eV": 0.52, "stable_charges": [1, 0], "transition_levels": [{"charges": "+1/0", "above_valence_band_eV": 0.51, "below_conduction_band_eV": 0.01, "kind": "shallow donor"}]}, "ground_state": {"method": "r²SCAN+rVV10", "program": "our DFT code", "energy_above_hull_meV_per_atom": 0, "magnetic_order": "none"}, "notes_on_the_results": {"notes": ["Charges from +1 to −1 were calculated, in a supercell of 108 atoms whose images lie 13.6 Å apart. There, at one mean-value k-point, away from Γ, VASP relaxed ten defect structures with PBEsol, and then, with r²SCAN+rVV10, the best at each charge that the defect held. A relaxation stops, often at its first step in the second functional, once it is predicted to gain under 4 meV more in the first or 8 meV in the second, and that gain is counted. One that runs out of steps may have up to 50 meV left. The size correction (after Kumagai and Oba) uses a static permittivity taken as 15.7 to 19.2 by axis. In our DFT code's perturbation theory with r²SCAN a polar vibration is too near zero in frequency to fix the permittivity, and that vibration is taken as real and very soft. That functional gives this crystal a direct gap of only 0.20 eV, so the permittivity is a rough one, from a coarse k-mesh that avoids the points of high symmetry. Of three sites it is on the one that is lowest at a charge of +1, by 0.21 and 0.53 eV in PBEsol. Its other charges were started only there, and on another site its levels may differ.", "VASP then ran HSE06 on two of the defect's structures and on the perfect cell, with the atoms held. Those are the states that were stable in r²SCAN or might become so, and the hybrid hasn't tested any other charge. The valence-band top is the perfect cell's highest level, moved by r²SCAN's step from its k-point to the true top, and the gap of 0.5 eV is HSE06's by our DFT code. These values leave out spin–orbit coupling, which narrows the ground state's gap by 0.09 eV.", "As the Fermi level rises through the gap, the defect's charge goes from +1 to 0. (+1/0) is shallow: no deeper state of its electron was found, and a hydrogen-like model with a calculated band mass of 0.24 free-electron masses binds it by roughly 0.011 eV. No negative state was found to be stable in the gap.", "Counting from the valence-band top, the study from r²SCAN+rVV10's energies, in the same gap, has (+1/0) shallow, about 0.011 eV from the conduction-band bottom by a hydrogen-like model.", "At a charge of +1, it has 4 Te at 2.79 to 2.93 Å and 4 Ag at 3.27 Å, where Ag had 4 Te at 2.81 to 3.00 Å and 4 Ag at 3.10 Å.", "In HSE06 some of the charge is in a band at a charge of 0, so that state is left out.", "At a charge of −1 the extra electrons spread widely from each of the search's usual starting structures that settled in PBEsol, whose conduction band lies too low. So three distorted starting structures were relaxed again at a k-point where that band lies 0.33 eV higher. None gave a settled structure with those electrons localised in the gap. A DX centre isn't ruled out.", "These further numbers aren't settled. A state at a charge of 0 isn't counted, since some of the charge is in a band. If it is counted, then by HSE06's own states, at +1 and 0, (+1/0) lies 0.24 eV inside the conduction band. The energy of so spread an electron depends on the cell. At its one k-point, the perfect crystal's lowest empty level lies 0.30 eV above the conduction-band bottom, and the electron gains up to 0.04 eV by exchange with itself."], "on_the_method": {"known_error": "Twenty donors' levels were 0.13 eV from measured ones on average, but the eight deeper than 0.1 eV were 0.3 off and the worst 1.2."}}, "run_times": {"this_property": ["Our DFT code, r²SCAN single point (36 atoms, 12 k-points): 41 s on 4 vCPUs (AMD EPYC).", "Our DFT code, r²SCAN single point (36 atoms, 40 k-points): 25 s on 16 vCPUs (AMD EPYC).", "Our DFT code, r²SCAN single point with band energies, 2 runs (36 atoms, 32 k-points): 27 s (bands at 3 k-points) and 40 s (bands at 33 k-points) on 16 vCPUs.", "Our DFT code, HSE06 single point, 2 runs (36 atoms, 6 k-points): 3.0 to 3.5 min each on 32 vCPUs (Intel Xeon).", "Our DFT code, HSE06 single point with band energies (36 atoms, 6 k-points, bands at 3 k-points): 6.0 min on 32 vCPUs (Intel Xeon).", "Our DFT code, r²SCAN single point with band energies (36 atoms, 20 k-points, bands at 4 k-points): 49 s on 16 vCPUs (Intel Xeon).", "Our DFT code, r²SCAN DFPT permittivity and Born charges with their ground state (36 atoms, 12 k-points): 21 min on 16 vCPUs (AMD EPYC).", "Our DFT code, r²SCAN DFPT Γ-point phonons with their ground state (36 atoms, 12 k-points): 8.6 h on 16 vCPUs (Intel Xeon).", "pydefect, finite-size charge corrections, 10 runs: 2 to 3 s each on 4 vCPUs, summing to 28 s.", "Its runs, timed or not, include those on the perfect crystal, and the semilocal search for the defect's structures."]}}